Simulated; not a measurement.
{"formula": "Y2Mg2Cu15", "space_group": "R-3m", "property": "optical response and colour of a metal", "method": {"name": "r²SCAN", "program": "dft", "known_error": "In our tests on 21 metals, its reflectance near 633 nm missed the measured one by 4 percentage points in the median, but by 19 to 28 in copper, TiN and AuAl₂, and in an earlier test by 38 in VN."}, "notes": ["The spectrum is that of independent particles, without local fields or spin–orbit coupling. The free electrons' damping isn't calculated, but taken as 0.1 eV. The transitions between bands are smeared by 0.1 eV, and their lifetimes, which would smooth peaks and dips, are left out.", "A reflectance is a flat surface's at normal incidence, and the colour is that of its mirror reflection in daylight. They and ε are means over polarisations. The film is free-standing and has that mean ε, and the sunlight is AM1.5G. The sphere is far smaller than the wavelength, and a value for a range is a mean over photon energy.", "r²SCAN puts the filled d bands of Cu too high, so any transitions from them begin too low, in a true metal by some tenths of an eV.", "The lowest plasmon is taken as the first energy at which ε₁ rises through zero with an ε₂ under 2, or under 5 if that zero is sharp. The strongest peak of energy loss can lie far higher. Over 8 eV ε₁ often grazes zero, so the plasmon can be many eV wide, and another zero could have counted. Its energy hasn't been tested against measurement."], "values": {"unscreened_plasma_energy_of_free_electrons_eV": 5.0, "least_unscreened_plasma_energy_over_polarisations_eV": 4.93, "polarisation_of_plasmon_and_onset": "none, as they are those of the mean ε", "lowest_plasmon_eV": 12.05, "interband_onset_eV": null, "reflectance_percent": {"450 nm": 58, "550 nm": 65, "633 nm": 69, "650 nm": 72}, "permittivity_at_633_nm": {"ε1": -10, "ε2": 9.9}, "interband_ε2": {"0.5 eV": 124, "0.75 eV": 62, "1 eV": 29, "1.25 eV": 19, "1.5 eV": 12, "2 eV": 10, "3 eV": 7.8, "5 eV": 5.3}, "plasmonic_quality_−ε1/ε2_at_633_nm": 1.0, "colour_CIELAB": {"L*": 84, "a*": 2, "b*": 6, "C*": 6}, "sunlight_absorbed_by_an_opaque_piece_percent": 24, "daylight_through_a_10_nm_film_percent": 36, "width_of_hyperbolic_range_eV": 0.0, "absorption_of_a_small_sphere_in_water_um2_per_um3": {"400 to 700 nm": 24, "700 to 1350 nm": 2.5}, "mean_interband_ε2_from_800_to_2500_nm": 42}, "structure": {"cell": {"a": 8.549, "c": 12.64}, "sites": [["Y", "6c", 0, 0, 0.3524], ["Mg", "6c", 0, 0, 0.1045], ["Cu", "9d", 0.5, 0, 0.5], ["Cu", "18f", 0.3005, 0, 0], ["Cu", "18h", 0.1648, 0.8352, 0.4876]], "relaxed_in": "r²SCAN", "starting_structure": "a calculated one from the Alexandria database"}, "ground_state": {"method": "r²SCAN", "program": "dft", "energy_above_hull_meV_per_atom": 45, "magnetic_order": "none"}, "notes_on_the_results": {"notes": ["The free electrons' plasma energy is 5.00 eV (5.0 across c and 4.9 along c). With the transitions between bands, the lowest plasmon lies at 12.05 eV, where the mean ε₁ rises through zero and ε₂, with the free electrons' part, is 1.3.", "The mean ε₂ of the transitions between bands is already over 1 at 0.3 eV, the lowest energy that is looked at, so no onset is given. A clear window, in which it stays under 1 just above the plasmon, is looked for only where the plasmon lies under 5 eV.", "At 633 nm, depending on the polarisation, it reflects 70% across c and 67% along c, a contrast of 3 points.", "The absorption of a small sphere of it in water has no strong, clear peak between 0.5 and 5 eV, but rises to 95 μm² per μm³ by 5 eV. The sphere's plasmon needs ε₁ near −3.5 and a small ε₂."]}, "run_times": {"this_property": ["r²SCAN single point with independent-particle optics (19 atoms, 256 k-points, 258 bands, k·p interpolation between the k-points): 6.5 min on 4 vCPUs (Intel Xeon)."]}}